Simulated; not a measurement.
{"formula": "SrBeZr2N4", "space_group": "Cmcm", "property": "spin–orbit splittings at the band edges", "method": {"name": "r²SCAN with spin–orbit coupling", "program": "dft", "known_error": "In our tests on 11 semiconductors with no atom heavier than tellurium, r²SCAN's split-off energies were typically 5% under the measured ones (in Carrier and Wei, arXiv:cond-mat/0403409), while its gaps are usually too narrow, and its spin splittings have had only one test against measurement (Sakano et al., arXiv:1205.3005)."}, "notes": ["The bands, and so the gap, were made self-consistent with spin–orbit coupling, with no atom moved.", "The crystal has an inversion, which with time reversal keeps every level twofold, so no band's spins are split.", "Coordinates of k are in the reciprocal axes of the conventional cell."], "values": {"r²SCAN_gap_without_the_coupling_eV": 0.93, "r²SCAN_gap_with_the_coupling_eV": 0.93, "valence_top_at": "Γ", "conduction_bottom_at": "zone-boundary point k = (0, 1, 0)", "valence_spin_splitting_meV": 0, "valence_spin_splitting_coefficient_α_eV_Å": 0, "conduction_spin_splitting_meV": 0, "conduction_spin_splitting_coefficient_α_eV_Å": 0}, "structure": {"cell": {"a": 3.268, "b": 11.053, "c": 10.869}, "sites": [["Sr", "4c", 0, 0.0984, 0.25], ["Be", "4c", 0, 0.824, 0.25], ["Zr", "8f", 0, 0.3651, 0.0548], ["N", "4a", 0, 0, 0], ["N", "4c", 0, 0.4095, 0.25], ["N", "8f", 0, 0.2562, 0.6144]], "relaxed_in": "r²SCAN", "starting_structure": "a calculated one from the Alexandria database"}, "ground_state": {"method": "r²SCAN", "program": "dft", "energy_above_hull_meV_per_atom": 0, "magnetic_order": "none"}, "notes_on_the_results": {"notes": ["Without the coupling, neither edge is a threefold level that lies clear of the other bands, so no split-off energy is given.", "The remaining notes are on the crystal's structure and ground state.", "At its size, the gap in r²SCAN is typically 20 to 40% too narrow, by our tests, and can be under half the real one."]}, "run_times": {"this_property": ["r²SCAN+SOC single point with band energies (16 atoms, 80 k-points, with a search for the band edges over many further k-points): 41 s on 16 vCPUs (Intel Xeon)."]}}